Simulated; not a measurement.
{"formula": "Mg7Si4O14(OH)2", "space_group": "C2", "property": "relaxed structure and ground state", "method": {"name": "AM05", "program": "VASP 6.6.1", "in_general": "The crystal is relaxed with density functional theory in VASP, a plane-wave PAW code, using AM05, a GGA functional, with spin. DFT starts from a learned potential's guess (PET-MAD or PET-OMat) where that lies near the starting structure, and from the starting structure too where the guess goes far. A few collinear magnetic orders are tried wherever a moment survives, and the relaxation keeps the starting symmetry unless such an order lowers it. All this is at 0 K, for perfectly ordered crystals, without zero-point energy, spin–orbit coupling, a Hubbard U or long-range dispersion forces. VASP gives the energies, forces and stresses, and our own optimiser moves the atoms and the cell, with the stress corrected for the finite cutoff.", "caveats": ["Real hydrous wadsleyite has its Mg vacancies mostly on one site, at random, with H on the O beside them. This is an ordered model of it."]}, "structure": {"cell": {"a": 10.255, "b": 11.649, "c": 5.69, "beta": 126.53}, "sites": [["Mg", "2a", 0, 0, 0], ["Mg", "2a", 0, 0.2682, 0], ["Mg", "2b", 0, -0.009, 0.5], ["Mg", "4c", 0.2211, 0.6336, 0.9802], ["Mg", "4c", 0.2266, 0.3776, -0.0543], ["H", "4c", 0.07, 0.1681, 0.4154], ["Si", "4c", 0.1376, 0.5049, 0.3814], ["Si", "4c", 0.1347, 0.7606, 0.39], ["O", "4c", 0.0109, 0.3999, 0.2516], ["O", "4c", 0.0043, 0.868, 0.2523], ["O", "4c", 0.0177, 0.1283, 0.7669], ["O", "4c", 0.035, 0.6324, 0.2873], ["O", "4c", 0.2492, 0.5066, 0.2591], ["O", "4c", 0.2515, 0.5085, 0.7439], ["O", "4c", 0.2437, 0.7531, 0.2687], ["O", "4c", 0.2478, 0.7594, 0.7516]], "relaxed_in": "AM05", "starting_structure": "a guess, made by putting two H in place of one Mg in eight in wadsleyite from the Crystallography Open Database", "before_relaxation": {"space_group": "C2", "cell": {"a": 10.033, "b": 11.438, "c": 5.7, "beta": 124.62}, "sites": [["Mg", "2a", 0, 0, 0], ["Mg", "2a", 0, 0.245, 0], ["Mg", "2b", 0, 0, 0.5], ["Mg", "4c", 0.2203, 0.6225, 0.9703], ["Mg", "4c", 0.25, 0.3725, 0], ["H", "4c", 0.0591, 0.1629, 0.3849], ["Si", "4c", 0.1331, 0.4923, 0.3831], ["Si", "4c", 0.1331, 0.7527, 0.3831], ["O", "4c", 0.0054, 0.3827, 0.2554], ["O", "4c", 0.0054, 0.8623, 0.2554], ["O", "4c", 0.0331, 0.1225, 0.7831], ["O", "4c", 0.0331, 0.6225, 0.2831], ["O", "4c", 0.2425, 0.4951, 0.2538], ["O", "4c", 0.2425, 0.4951, 0.7312], ["O", "4c", 0.2425, 0.7499, 0.2538], ["O", "4c", 0.2425, 0.7499, 0.7312]]}}, "values": {"volume_Å3_per_atom": 9.42, "density_g_per_cm3": 3.29, "band_gap_eV": 4.44, "least_direct_gap_eV": 4.44, "magnetic_order": "none"}, "notes_on_the_results": {"notes": ["Relaxed Mg₇Si₄O₁₄(OH)₂: space group C2, 29 atoms in the primitive cell, 9.42 Å³ per atom, 3.29 g/cm³", "Neighbours: Mg1 and Mg3 have 6 O at 2.03 to 2.14 Å [MgO₆ octahedron, angles 83 to 98°]. Mg2, Mg4 and Mg5 have 6 O at 2.00 to 2.29 Å [MgO₆ octahedron, uneven bonds, angles 79 to 109°]. H has 1 O at 0.99 Å, and faces 1 O at 1.94 Å (O–H···O 170°). Si1 and Si2 have 4 O at 1.61 to 1.71 Å [SiO₄ tetrahedron, angles 102 to 114°]. O1 and O7 have 1 Si at 1.61 to 1.63 Å and 2 Mg at 2.00 to 2.06 Å. O2, O5, O6 and O8 have 1 Si at 1.65 to 1.66 Å and 3 Mg at 2.01 to 2.29 Å. O3 has 1 H at 0.99 Å and 4 Mg at 2.08 to 2.18 Å. O4 has 2 Si at 1.70 and 1.71 Å (121° apart) and 1 Mg at 2.11 Å. The shortest Mg–Mg distance is 2.82 Å, Si–Si 2.98 Å and Mg–Si 3.14 Å.", "DFT ends in this structure both from the starting structure and from a learned potential's guess.", "Elemental O couldn't be calculated in AM05, so there is no formation energy.", "Magnetism: no moments survive from a start with parallel spins.", "Band gap (AM05): 4.44 eV, direct, at Γ."]}, "run_times": {"this_calculation": ["The learned potential PET-MAD, first guess at the structure, which DFT may not use (29 atoms): 25 s on 4 vCPUs (AMD EPYC).", "VASP, AM05 single point, 3 runs (29 atoms): from 80 s (24 k-points, spin-polarised, light settings) to 1.9 min (72 k-points) on 32 vCPUs, summing to 4.7 min.", "The learned potential PET-OMat, finite-difference Hessian to precondition DFT's relaxation, 2 runs (29 atoms): 23 to 26 s each on 4 vCPUs (AMD EPYC).", "VASP, AM05 relaxation, 2 runs (29 atoms): 2.1 min (24 k-points, 4 steps) and 3.3 min (12 k-points, 6 steps) on 32 vCPUs (AMD EPYC).", "VASP, AM05 single point with band energies (29 atoms, 36 k-points, bands at 88 k-points): 3.9 min on 32 vCPUs (AMD EPYC).", "Together these used 7.6 vCPU-hours."]}}